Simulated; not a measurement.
{"formula": "NaLi3U2Se6", "space_group": "C2/m", "property": "orbital make-up of the electronic states", "method": {"name": "r²SCAN, with Löwdin's projections of the states", "program": "our DFT code", "known_error": "In our tests on 61 crystals, our DFT code and VASP agreed within 0.05 eV on a centre and 1 point on a share nine times in ten, but another choice of orbitals often changes a share by 10 to 60% of itself, and typically moves a centre by 0.1 eV, or by 0.3 for an early metal's d and 0.7 for a metal's p."}, "notes": ["Our DFT code projects the states on free atoms' orbitals, made orthogonal by Löwdin's method, and our own script averages over energy, so counts and shares are approximate.", "A shell's centre is the mean energy of the middle 80% of its filled states, over all its element's atoms, and its marks are the means around their 10% and 90% points. Its count includes its share of the bonds, so a formally empty shell has one too.", "Energies are from the Fermi level, and states are counted down to −12 eV, or −17 for U 6d and Se 4p. A shell may have gaps between its marks, so its centre is a mean and needn't be a level. Weight in a distant band can pull a mark far out, and the centre too.", "In reality the 5f states of U are much changed by spin–orbit coupling and by correlation, which are left out, so their figures are only a rough guide.", "Densities of states are of both spins, and are converged to about 5%, except beside narrow peaks and in dips. Those at the Fermi level are averaged over about 0.1 eV, so beside a steep edge they take in its tail.", "The rest of the states lies in shells that aren't named, such as most elements' outer s, or in no orbital, as between the atoms. Most metals' empty p shells aren't projected on, so their neighbours' counts and shares take in part of that weight.", "The d shell of U is wide enough to take in part of the neighbours' states, so its weight in the filled states and at the Fermi level can be too high.", "These states are calculated without spin–orbit coupling, which would split Se 4p.", "The remaining notes are on the crystal's structure and ground state.", "A partly filled 5f shell has several states in r²SCAN, and a calculation can end in one that is up to 0.1 eV per atom above the lowest, with another gap and another ranking of the magnetic orders.", "The ground state's moments on uranium are the spins alone, without the orbital moments that spin–orbit coupling brings. The real moments on uranium, and their order, may be quite different, or they may vanish.", "r²SCAN puts the filled 5f levels of uranium too high and the empty ones too low, which can close a gap, and then makes its magnetic order unreliable.", "r²SCAN can give a metal moments that are too large, or that the real one lacks, and can choose the wrong order."], "caution": "The crystal's structure or ground state is in some doubt; see the notes after the results.", "values": {"filled_shells": {"U 6d": {"electrons_per_atom": 2.4, "centre_eV": null, "lower_mark_eV": null, "upper_mark_eV": -1.9}, "U 5f": {"electrons_per_atom": 2.9, "centre_eV": -1.1, "lower_mark_eV": -2.6, "upper_mark_eV": -0.3}, "Se 4p": {"electrons_per_atom": 4.7, "centre_eV": -2.72, "lower_mark_eV": -4.1, "upper_mark_eV": -1.5}}, "states_at_the_fermi_level_per_eV_per_atom": 0.34, "mean_states_per_eV_per_atom_in_ranges_from_the_fermi_level": {"−1.5 to 0 eV": 0.38, "−0.3 to 0 eV": 0.2, "0 to 0.3 eV": 0.31, "0 to 1.5 eV": 0.69}, "shares_at_the_fermi_level_percent": {"U 5f": 84, "Se 4p": 7, "U 6d": 6, "the rest": 3}, "states_at_the_fermi_level_per_eV_per_atom_of_its_element": {"U 6d": 0.12, "U 5f": 1.71, "Se 4p": 0.049}}, "structure": {"cell": {"a": 17.262, "b": 4.143, "c": 8.139, "beta": 102.01}, "sites": [["Na", "2a", 0, 0, 0], ["Li", "2c", 0, 0, 0.5], ["Li", "4i", 0.3397, 0, 0.1619], ["U", "4i", 0.341, 0, 0.6788], ["Se", "4i", 0.1699, 0, 0.5758], ["Se", "4i", 0.1744, 0, 0.0917], ["Se", "4i", 0.5001, 0, 0.7351]], "relaxed_in": "r²SCAN", "starting_structure": "a calculated one from the Alexandria database"}, "ground_state": {"method": "r²SCAN", "program": "our DFT code", "energy_above_hull_meV_per_atom": 42, "magnetic_order": "ferromagnetic", "kind_of_order_is_decided_in_this_method": false}, "notes_on_the_results": {"notes": ["Part of U 6d lies far down, among the s bands, which pull its lower mark down to −12.9 eV, and can pull its centre too, which comes out at −4.42 eV, so neither is given as a value.", "Within 1.5 eV of the Fermi level the density of states, per eV and atom and averaged over about 0.1 eV, is highest (2.18) at the upper end of that range. Within 1.5 eV of the Fermi level it is lowest (0.094) at −1.00 eV.", "The remaining notes are on the crystal's structure and ground state.", "The magnetic order is undecided, since the lowest states are too close to rank with confidence.", "Spin–orbit coupling takes the ground state's density of states at the Fermi level from 0.34 to 0.43 per eV per atom."]}, "run_times": {"this_property": ["Our DFT code, r²SCAN single point with density of states (12 atoms, 405 k-points, 2,304-point k-mesh for the density of states, spin-polarised): 6.1 min on 16 vCPUs (Intel Xeon)."]}}